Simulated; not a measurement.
{"formula": "SrCa2Au2", "space_group": "P4/mbm", "property": "relaxed structure and formation energy", "method": {"name": "r²SCAN", "program": "dft", "known_error": "On alloys and other crystals with few anions or none in our tests, it missed measured formation enthalpies by 0.05 eV per atom and volumes by 1.5% on average. Its competing phases and elements may have used any of our builds. Put on one zero, their energies agreed within 0.13 meV per atom in nine of ten, but about one magnetic run in fifty ended in another state."}, "notes": ["A learned potential took the relaxation's first steps, and DFT finished it. No distortion of lower symmetry was looked for, except any that an order of spins or orbitals brings, so the crystal may be unstable against one.", "The values with spin–orbit coupling rest on a further run, with no atom moved. All the others leave it out.", "The hull is built from a list of measured and predicted phases of these elements, in the same method. Most of those were relaxed by a learned potential and then loosely by DFT, which in a few left the potential's cell as it was.", "In our tests the cohesive energies of 22 transition metals missed by 0.4 eV per atom on average, and a compound carries its elements' errors in proportion.", "The states at the Fermi level are averaged over about 0.1 eV.", "The formation energy is relative to fcc Sr (ferromagnetic in r²SCAN, unlike the real metal; the moments lower that metal by about 8 meV per Sr atom), fcc Ca and fcc Au.", "Our list of phases has no other structure of this formula, so none was compared."], "structure": {"cell": {"a": 8.164, "c": 4.293}, "sites": [["Sr", "2a", 0, 0, 0], ["Ca", "4h", 0.1556, 0.6556, 0.5], ["Au", "4g", 0.369, 0.869, 0]], "relaxed_in": "r²SCAN", "before_relaxation": {"source": "a calculated one from the Alexandria database", "space_group": "P4/mbm", "cell": {"a": 8.229, "c": 4.307}, "sites": [["Sr", "2a", 0, 0, 0], ["Ca", "4h", 0.1565, 0.6565, 0.5], ["Au", "4g", 0.3674, 0.8674, 0]]}}, "values": {"formation_energy_eV_per_atom": -0.681, "energy_above_hull_meV_per_atom": 54, "cohesive_energy_eV_per_atom": 3.24, "band_gap_eV": 0.0, "states_at_fermi_level_per_eV_per_atom": 0.79, "unenhanced_sommerfeld_coefficient_mJ_per_K2_per_mol_of_atoms": 1.86, "density_g_per_cm3": 6.52, "volume_Å3_per_atom": 28.61, "magnetic_order": "none", "formation_energy_with_spin_orbit_eV_per_atom": -0.688, "band_gap_with_spin_orbit_eV": 0.0, "states_at_fermi_level_with_spin_orbit_per_eV_per_atom": 0.81, "dimensions_of_bonding": 3, "is_polar": false, "nearest_neighbours_Å": {"Au–Au": 3.03, "Ca–Au": 3.18, "Sr–Au": 3.2}, "neighbours": {"Sr": "4 Au at 3.20 Å and 8 Ca at 3.76 Å", "Ca": "6 Au (4 at 3.18 and 2 at 3.27 Å), 1 Ca at 3.59 Å and 4 Sr at 3.76 Å", "Au": "1 Au at 3.03 Å, 6 Ca (4 at 3.18 and 2 at 3.27 Å) and 2 Sr at 3.20 Å"}, "lowest_mixture_of_other_formulas": [{"formula": "Sr2Ca3Au4", "space_group": "P2_1/c", "share_of_atoms": 0.654, "formation_energy_eV_per_atom": -0.801, "structure_is_from": "Alexandria"}, {"formula": "Ca7Au3", "space_group": "Pnma", "share_of_atoms": 0.182, "formation_energy_eV_per_atom": -0.596, "structure_is_by_analogy": true}, {"formula": "SrCaAu", "space_group": "Pbca", "share_of_atoms": 0.164, "formation_energy_eV_per_atom": -0.623, "structure_is_from": "Alexandria"}], "energy_above_that_mixture_meV_per_atom": 54}, "notes_on_the_results": {"notes": ["The Ca₇Au₃ in the mixture lies 2 meV per atom below a measured form, which is in space group Pbca (COD 1510484).", "No lower state came from starting with parallel spins."]}, "run_times": {"relaxation_and_ground_state": ["The learned potential PET-MAD, first guess at the structure, which DFT may not use (10 atoms): 10 s on 4 vCPUs (AMD EPYC).", "r²SCAN single point, 5 runs (10 atoms): from 10 s (108 k-points, light settings) to 24 s (108 k-points, spin-polarised, light settings) on 4 vCPUs (AMD EPYC), summing to 89 s.", "r²SCAN relaxation (10 atoms, 160 k-points, 5 steps): 11 s on 16 vCPUs (AMD EPYC).", "r²SCAN single point with band energies (10 atoms, 160 k-points, bands at 103 k-points): 12 s on 16 vCPUs (AMD EPYC).", "r²SCAN single point with density of states (10 atoms, 64 k-points, 512-point k-mesh for the density of states): 23 s on 4 vCPUs (AMD EPYC).", "r²SCAN+SOC single point with density of states (10 atoms, 64 k-points, 512-point k-mesh for the density of states): 25 s on 16 vCPUs (AMD EPYC).", "Together these used 21 vCPU-minutes."]}}